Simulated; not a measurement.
{"material": "amorphous SiO₂/largely crystalline HfO₂ with an oxide layer of 75% Sr and 25% Te", "family": "dipole layers between amorphous silica and largely crystalline hafnia", "design": {"dopant": "Te", "codopant": "Sr", "share": 75}, "added_cations_1e14_per_cm2": {"Sr": 5.44, "Te": 1.81}, "method": "Learned potentials made this structure. NEP89 quenched the two films, and PET-MAD relaxed them, and then, with every mass set to 25 u, melted the middle of the stack at 5000 K, held it at 3200 K for 4.5 ps, cooled it to 1400 K in 9 ps and then to 100 K, and relaxed it. r²SCAN at 500 eV (PAW, Γ point, dipole correction) then relaxed it for up to 12 steps, towards 0.12 eV/Å. Atoms tagged 0 stayed where the potentials put them, and those tagged 2 moved as one body. The undoped stacks' and crystalline oxides' values were calculated beforehand in the DFT code, with the same PAW files. A threshold shift is the vacuum step of a blank, which is the same stack with a layer of HfO₂, less this stack's.", "check_against_measurements": "This method missed its check: for six elements, differences between mean shifts were 0.32 V off, where 0.25 was allowed and predicting no change gives 0.44. That supports a large change's direction, and not its size. The other quantities are unchecked. Measured with Sr alone, in other stacks: the most negative of five caps of unknown dose (Kirsch et al., Applied Physics Letters, 2008), whose shifts were 0.25 to 0.6 V in size (Sivasubramani et al., VLSI Symposium 2007). No measured shift was compared for Te.", "limits": "There is no silicon channel, gate metal or fixed charge, and the layer was put at the interface by hand. The potentials have no explicit long-range electrostatics. PET-MAD's energies favour large dipoles more than r²SCAN's do, so it probably exaggerates differences between layers. The slab's free faces can set its gap. The melt's height is fixed by an assumed volume for each oxide, which the added thickness mostly repeats.", "note": "This is one small glass. Its step scatters from glass to glass by 0.6 to 1.2 V, depending on the layer, so only the mean of many is a prediction. A state's shares are as the DFT code divides it among the atoms, and another division would give other shares.", "zero_of_the_shifts": "The blank only adds HfO₂ to HfO₂, which should shift nothing, yet its vacuum step lies 0.26 ± 0.05 V from that of the stack with no layer, for an unknown cause. So the zero of these shifts is unsure by about that much, and those from the blank were mostly more negative than the measured ones.", "threshold_shift_of_all_cells_V": {"mean": -1.175, "standard_error": 0.09, "cells": 128, "mean_from_the_stack_with_no_layer": -0.911}, "r2SCAN": {"vacuum_step_hafnia_less_silica_eV": 0.429, "slab_gap_eV": 2.609, "highest_filled_state_shares": {"O": 0.94, "Si": 0.0, "Hf": 0.06, "Sr": 0.0, "Te": 0.0}, "lowest_empty_state_shares": {"O": 0.46, "Si": 0.05, "Hf": 0.0, "Sr": 0.02, "Te": 0.47}, "threshold_shift_V": -0.976, "largest_force_left_eV_per_angstrom": 0.099, "dopants": {"Sr": {"effective_coordination_number": 5.54, "oxygen_bond_angstrom": 2.548, "share_of_its_oxygens_on_Si": 0.64, "share_of_its_oxygens_on_Hf": 0.55}, "Te": {"effective_coordination_number": 3.64, "oxygen_bond_angstrom": 1.974, "share_of_its_oxygens_on_Si": 0.75, "share_of_its_oxygens_on_Hf": 0.0}}, "Si_O_Si_bridges": 37, "oxygens_on_one_Si": 21, "O_O_bonds": 0}, "structure_from_the_learned_potentials": {"cell_angstrom": [10.5, 10.5, 29.0], "elements": "O O Si Si O O O O O Si O O O Si Si Si O O Si O Si O O Si O Si O Si O O O O O O O Si Si O Si O Si Si Si O O O Si Si O Si O O O O Si O O Si O O O O O O Si O O O O O Si O Hf O O O O Hf Hf Hf O O O O O Hf O Hf O Hf O O O O Hf Hf O O Hf O O O Hf Hf Hf O O O O Hf O O Hf O O Hf Hf O O O O O O O O Hf O Hf O O O O Hf O O O Hf Hf O Hf O O Hf O O O Sr O Te Te O O Sr O O O Sr Sr O O Sr Sr", "tags": "010111000101001111101011001110110110000000100001010000011011101101010011221212221111212121112222121211121222112221121122122111121112122122211212111111111111111111", "positions_angstrom": [[4.548, 9.423, 6.12], [2.005, 2.88, 10.126], [1.286, 8.733, 8.729], [0.543, 2.184, 9.758], [5.415, 4.122, 12.604], [3.433, 0.57, 10.113], [8.358, 1.677, 8.29], [8.595, 7.397, 7.583], [8.01, 4.345, 7.395], [4.256, 10.401, 13.402], [7.079, 8.586, 5.63], [10.324, 1.296, 10.791], [4.397, 6.359, 8.507], [4.321, 5.8, 7.01], [4.78, 6.898, 10.043], [3.125, 9.662, 10.82], [9.044, 8.648, 10.048], [4.786, 6.377, 13.835], [4.296, 5.288, 12.742], [0.946, 1.65, 8.272], [9.319, 7.358, 9.041], [2.76, 8.645, 8.041], [6.312, 1.184, 9.733], [5.776, 7.679, 14.096], [8.089, 6.135, 5.404], [7.242, 4.876, 6.051], [0.477, 4.895, 14.938], [3.423, 2.119, 9.698], [6.312, 7.053, 10.218], [6.336, 0.711, 5.148], [9.881, 3.531, 9.234], [5.319, 0.595, 12.386], [6.229, 2.314, 7.187], [4.53, 3.011, 10.487], [6.44, 7.688, 15.602], [0.662, 1.818, 6.661], [0.393, 9.435, 6.054], [3.767, 2.085, 8.122], [6.037, 2.273, 5.59], [2.039, 2.406, 6.085], [8.977, 3.139, 7.859], [6.831, 1.205, 8.188], [10.182, 9.526, 16.548], [0.237, 0.528, 5.755], [6.647, 10.227, 7.567], [4.456, 2.57, 5.449], [3.451, 2.866, 6.704], [9.494, 4.194, 15.388], [1.895, 8.942, 5.612], [2.021, 4.336, 14.735], [9.952, 2.892, 6.576], [6.951, 3.549, 5.078], [3.434, 4.455, 6.987], [9.718, 8.455, 5.461], [8.378, 7.651, 5.996], [3.768, 0.796, 14.654], [1.746, 2.745, 14.746], [3.227, 8.516, 6.467], [0.503, 10.375, 15.392], [2.739, 4.835, 13.246], [2.985, 9.889, 12.409], [3.613, 6.975, 6.14], [4.806, 8.982, 13.979], [7.454, 3.839, 10.419], [6.135, 9.835, 6.07], [8.942, 5.94, 9.678], [0.512, 7.299, 8.906], [6.906, 7.686, 12.991], [0.296, 9.447, 7.667], [5.799, 5.492, 6.444], [8.925, 4.49, 10.392], [1.641, 9.238, 10.214], [1.533, 0.045, 22.392], [5.368, 8.8, 21.913], [6.82, 3.431, 20.22], [0.165, 0.049, 23.865], [1.266, 7.064, 20.317], [9.37, 1.795, 23.492], [1.532, 7.045, 22.391], [9.37, 8.794, 23.495], [1.691, 5.133, 18.151], [0.742, 9.108, 17.734], [1.314, 1.458, 17.912], [6.444, 0.025, 20.267], [5.413, 7.048, 23.871], [7.265, 9.327, 16.535], [8.225, 0.045, 23.92], [5.746, 5.158, 19.629], [2.645, 1.795, 22.108], [5.443, 1.842, 19.813], [3.149, 10.199, 16.814], [10.297, 7.546, 12.32], [0.166, 7.048, 23.866], [8.225, 3.546, 23.919], [4.118, 8.794, 23.496], [6.782, 7.046, 22.397], [4.34, 3.59, 19.526], [0.118, 5.301, 21.908], [4.958, 0.862, 16.647], [7.893, 1.796, 22.109], [3.957, 5.975, 11.228], [8.99, 1.338, 19.198], [8.166, 2.951, 18.364], [1.533, 3.546, 22.391], [5.649, 8.811, 19.554], [8.224, 7.044, 23.922], [5.414, 0.047, 23.87], [7.894, 5.296, 22.108], [3.908, 0.86, 19.157], [0.3, 1.967, 19.698], [7.896, 8.795, 22.109], [5.414, 3.547, 23.871], [4.117, 5.295, 23.497], [9.662, 6.489, 18.683], [6.53, 0.402, 15.48], [4.118, 1.794, 23.498], [2.446, 10.128, 18.755], [1.479, 3.528, 20.308], [0.118, 8.8, 21.908], [5.367, 5.3, 21.914], [4.502, 5.725, 18.138], [0.165, 3.547, 23.864], [2.972, 3.546, 23.919], [6.328, 7.013, 20.26], [9.3, 3.152, 16.64], [8.258, 6.539, 17.406], [8.58, 9.991, 12.636], [6.782, 0.044, 22.398], [9.639, 3.776, 19.4], [6.268, 2.01, 17.921], [7.439, 8.223, 18.293], [2.973, 0.045, 23.92], [0.502, 5.339, 19.74], [0.118, 1.8, 21.906], [2.646, 8.796, 22.105], [1.17, 0.116, 20.244], [9.369, 5.295, 23.493], [6.781, 3.546, 22.397], [5.366, 1.801, 21.913], [3.324, 4.125, 17.812], [8.665, 5.557, 15.718], [2.972, 7.045, 23.918], [2.006, 1.2, 15.965], [2.645, 5.296, 22.107], [7.224, 4.985, 18.197], [3.626, 2.408, 16.771], [1.328, 5.844, 11.355], [5.659, 9.775, 17.678], [6.134, 2.565, 11.412], [10.089, 9.35, 11.777], [8.916, 0.028, 16.834], [8.839, 3.531, 14.094], [6.689, 9.242, 11.11], [4.132, 8.447, 10.416], [9.859, 4.576, 11.646], [3.699, 8.577, 19.132], [8.53, 6.003, 13.264], [9.713, 8.789, 19.748], [9.234, 8.205, 16.207], [2.983, 4.946, 15.87], [2.718, 7.209, 17.246], [8.727, 1.236, 14.546]]}, "structure_after_r2SCAN": {"cell_angstrom": [10.5, 10.5, 29.0], "elements": "O O Si Si O O O O O Si O O O Si Si Si O O Si O Si O O Si O Si O Si O O O O O O O Si Si O Si O Si Si Si O O O Si Si O Si O O O O Si O O Si O O O O O O Si O O O O O Si O Hf O O O O Hf Hf Hf O O O O O Hf O Hf O Hf O O O O Hf Hf O O Hf O O O Hf Hf Hf O O O O Hf O O Hf O O Hf Hf O O O O O O O O Hf O Hf O O O O Hf O O O Hf Hf O Hf O O Hf O O O Sr O Te Te O O Sr O O O Sr Sr O O Sr Sr", "tags": "010111000101001111101011001110110110000000100001010000011011101101010011221212221111212121112222121211121222112221121122122111121112122122211212111111111111111111", "positions_angstrom": [[4.548, 9.423, 6.12], [2.029, 2.904, 10.104], [1.286, 8.733, 8.729], [0.551, 2.202, 9.756], [5.575, 4.053, 12.566], [3.42, 0.565, 10.068], [8.358, 1.677, 8.29], [8.595, 7.397, 7.583], [8.01, 4.345, 7.395], [4.524, 10.279, 13.167], [7.079, 8.586, 5.63], [10.356, 1.314, 10.807], [4.397, 6.359, 8.507], [4.321, 5.8, 7.01], [4.909, 6.943, 9.953], [3.186, 9.637, 10.751], [9.147, 8.634, 10.078], [4.764, 6.339, 13.747], [4.44, 5.199, 12.624], [0.946, 1.65, 8.272], [9.323, 7.351, 9.046], [2.76, 8.645, 8.041], [6.32, 1.172, 9.713], [6.01, 7.427, 13.714], [8.089, 6.135, 5.404], [7.242, 4.876, 6.051], [0.747, 4.551, 14.669], [3.458, 2.125, 9.708], [6.426, 7.242, 9.849], [6.336, 0.711, 5.148], [9.907, 3.53, 9.22], [5.426, 0.62, 12.127], [6.229, 2.314, 7.187], [4.591, 2.975, 10.495], [6.796, 7.448, 15.139], [0.662, 1.818, 6.661], [0.393, 9.435, 6.054], [3.767, 2.085, 8.122], [6.037, 2.273, 5.59], [2.039, 2.406, 6.085], [8.977, 3.139, 7.859], [6.831, 1.205, 8.188], [10.522, 9.184, 16.146], [0.237, 0.528, 5.755], [6.647, 10.227, 7.567], [4.456, 2.57, 5.449], [3.451, 2.866, 6.704], [9.767, 3.91, 15.176], [1.895, 8.942, 5.612], [2.276, 3.969, 14.481], [9.952, 2.892, 6.576], [6.951, 3.549, 5.078], [3.434, 4.455, 6.987], [9.718, 8.455, 5.461], [8.378, 7.651, 5.996], [4.149, 0.574, 14.486], [2.017, 2.38, 14.369], [3.227, 8.516, 6.467], [0.85, 10.046, 15.013], [2.912, 4.639, 13.021], [3.141, 9.817, 12.351], [3.613, 6.975, 6.14], [5.303, 8.877, 13.418], [7.499, 3.823, 10.347], [6.135, 9.835, 6.07], [8.945, 5.924, 9.63], [0.512, 7.299, 8.906], [7.01, 7.105, 12.536], [0.296, 9.447, 7.667], [5.799, 5.492, 6.444], [8.941, 4.518, 10.411], [1.674, 9.24, 10.201], [1.985, -0.331, 21.994], [5.82, 8.423, 21.515], [7.202, 3.026, 19.853], [0.617, -0.327, 23.467], [1.808, 6.667, 19.939], [9.822, 1.419, 23.094], [1.984, 6.669, 21.993], [9.822, 8.418, 23.097], [1.85, 4.883, 17.689], [1.042, 8.77, 17.366], [1.629, 1.207, 17.549], [6.884, -0.362, 19.878], [5.865, 6.672, 23.473], [7.621, 9.039, 16.138], [8.677, -0.331, 23.523], [6.02, 4.739, 19.307], [3.097, 1.419, 21.71], [5.795, 1.424, 19.46], [3.428, 9.825, 16.461], [10.686, 7.492, 12.201], [0.618, 6.672, 23.468], [8.677, 3.17, 23.521], [4.57, 8.418, 23.098], [7.234, 6.669, 21.999], [4.678, 3.124, 19.302], [0.57, 4.925, 21.51], [5.272, 0.53, 16.401], [8.345, 1.42, 21.711], [4.2, 5.951, 11.136], [9.399, 0.942, 18.875], [8.523, 2.564, 18.108], [1.985, 3.169, 21.994], [6.023, 8.448, 19.173], [8.676, 6.668, 23.524], [5.866, -0.329, 23.472], [8.346, 4.92, 21.71], [4.325, 0.358, 18.747], [0.708, 1.629, 19.33], [8.348, 8.419, 21.711], [5.866, 3.171, 23.473], [4.569, 4.919, 23.099], [9.873, 6.278, 18.67], [6.856, 0.138, 15.181], [4.57, 1.418, 23.1], [2.821, 9.604, 18.383], [1.992, 3.215, 19.768], [0.57, 8.424, 21.511], [5.819, 4.924, 21.516], [4.67, 5.2, 17.902], [0.617, 3.171, 23.466], [3.424, 3.17, 23.521], [6.704, 6.625, 19.807], [9.616, 2.767, 16.341], [8.534, 6.206, 17.348], [8.694, 9.556, 12.764], [7.234, -0.332, 22.0], [10.014, 3.409, 19.102], [6.654, 1.614, 17.609], [7.829, 8.008, 17.944], [3.425, -0.331, 23.522], [0.841, 5.071, 19.378], [0.57, 1.424, 21.508], [3.098, 8.42, 21.707], [1.596, -0.234, 19.848], [9.821, 4.919, 23.096], [7.233, 3.17, 21.999], [5.818, 1.425, 21.515], [3.399, 3.629, 17.753], [9.096, 5.281, 15.713], [3.424, 6.669, 23.52], [2.32, 0.884, 15.669], [3.097, 4.92, 21.709], [7.51, 4.605, 17.9], [3.914, 2.056, 16.577], [1.506, 5.653, 11.172], [5.967, 9.347, 17.261], [6.236, 2.521, 11.389], [10.236, 9.254, 11.8], [9.276, -0.303, 16.497], [8.97, 3.399, 13.902], [6.831, 9.188, 11.084], [4.185, 8.435, 10.344], [9.931, 4.638, 11.615], [4.086, 8.111, 18.724], [8.981, 6.205, 13.482], [9.946, 8.73, 19.412], [9.566, 7.896, 15.724], [3.265, 4.45, 15.632], [3.183, 6.704, 16.735], [9.003, 1.095, 14.357]]}, "run_times": ["melt and quench of 2 cells with the learned potential PET-MAD, 64 runs (162 atoms): 2,706 to 5,179 s each on 4 vCPUs (AMD EPYC, Intel Xeon).", "r²SCAN relaxation, 128 runs (162 atoms): 121 to 1,333 s each on 16 vCPUs (AMD EPYC, Intel Xeon).", "HSE06 single point, 4 runs (162 atoms): 609 to 1,243 s each on 16 vCPUs (AMD EPYC, Intel Xeon)."]}